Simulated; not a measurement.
{"formula": "Y2Co3", "space_group": "Immm", "property": "magnetic moments under pressure", "method": {"name": "r²SCAN, from cells of slightly less and more volume with the shape and atoms relaxed, at 0 K", "program": "dft", "known_error": "In our tests of r²SCAN on three strongly magnetic metals, the net moment's fall with pressure was within 12% of the measured one in two of them, but three times too small in YFe₂, and in 29 crystals whose d ln m/d ln V was 1 or more, another meta-GGA found no magnetic order in half, and typically differed by a factor of two in the rest."}, "notes": ["The remaining notes are on the crystal's structure and ground state.", "r²SCAN can give a metal moments that are too large, or that the real one lacks, and can choose the wrong order."], "structure": {"cell": {"a": 4.221, "b": 4.833, "c": 8.778}, "sites": [["Y", "4i", 0, 0, 0.3091], ["Co", "2b", 0, 0.5, 0.5], ["Co", "4g", 0, 0.2539, 0]], "relaxed_in": "r²SCAN", "starting_structure": "a calculated one from the Alexandria database"}, "values": {"log_moment_slope_with_log_volume": 0.85, "hydrostatic_bulk_modulus_GPa": 93.5}, "ground_state": {"method": "r²SCAN", "program": "dft", "energy_above_hull_meV_per_atom": 0, "magnetic_order": "antiferromagnetic"}, "notes_on_the_results": {"notes": ["With 2% less and more volume (steps of 0.02 in ln V), and the shape and atoms relaxed, in the same magnetic order, the pressure changes by +1.95 and −1.79 GPa, which is a bulk modulus of 93.5 GPa. Each 1% of volume changes a by 0.31%, b by 0.27% and c by 0.42%.", "The integral of the spin density's size, which is 1.28 μB per atom, changes by −1.73% when squeezed and by +1.69% when stretched, so d ln m/d ln V is 0.85."]}, "run_times": {"this_property": ["r²SCAN relaxation in a fixed cell, 8 runs (10 atoms, 500 k-points, spin-polarised): from 17 s (1 step) to 56 s (4 steps) on 16 vCPUs, summing to 4.1 min."]}}